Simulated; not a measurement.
{"formula": "BaCu2V2O8", "space_group": "I-42d", "property": "magnetic ground state among collinear orders", "method": {"name": "r²SCAN+U (U = 3 eV on Cu and 1 eV on V)", "program": "dft", "known_error": "It can choose the wrong order, or give one to a crystal that really has none, and on three antiferromagnets of divalent Cu in our tests, r²SCAN with a U made the strongest coupling 1.3 to 1.9 times the measured one. Its competing phases and elements may have used one too. Put on one zero, their energies agreed within 0.13 meV per atom in nine of ten, but about one magnetic run in fifty ended in another state."}, "notes": ["The moments are spins alone, and a site's is that within a sphere whose radius is about 0.4 of its atom's shortest bond.", "A label such as O2 counts that element's sites, in the structure's order.", "In our tests on ten oxides and oxychlorides of divalent Cu, the gap in r²SCAN with a U missed measured ones by 0.4 eV on average, and was from 1.0 too narrow to 0.4 too wide."], "caution": "Some of these results are doubtful; see the notes after them.", "structure": {"cell": {"a": 12.819, "c": 8.121}, "sites": [["Ba", "4a", 0, 0, 0], ["Ba", "4b", 0, 0, 0.5], ["Cu", "16e", 0.1583, 0.1755, 0.2564], ["V", "8d", 0.4461, 0.25, 0.125], ["V", "8d", 0.9028, 0.25, 0.125], ["O", "16e", 0.0199, 0.6628, 0.0322], ["O", "16e", 0.0226, 0.6599, 0.5246], ["O", "16e", 0.1304, 0.1825, 0.4895], ["O", "16e", 0.172, 0.677, 0.268]], "relaxed_in": "r²SCAN+U (U = 3 eV on Cu and 1 eV on V)", "starting_structure": "a measured one from the Crystallography Open Database"}, "values": {"magnetic_order": "antiferromagnetic", "kind_of_order_is_decided_in_this_method": true, "net_moment_μB_per_formula_unit": 0.0, "site_moments_μB": {"Cu": [0.71, -0.71], "O2": [0.04, -0.04], "O3": [0.05, -0.05], "O4": [0.09, -0.09]}, "list_of_orders": [{"order": "spins opposed in none of the Cu–Cu pairs at 2.86 Å, all at 3.04 Å, half at 5.19 Å and none at 6.06 Å", "energy_meV_per_magnetic_atom": -12.9}, {"order": "the ground state's order (spins opposed in none of the Cu–Cu pairs at 2.86 Å, all at 3.04 Å, half at 5.19 Å and all at 6.06 Å)", "energy_meV_per_magnetic_atom": -12.9}, {"order": "spins opposed in half of the Cu–Cu pairs at 2.86 Å, all at 3.04 Å, half at 5.19 Å and half at 6.06 Å", "energy_meV_per_magnetic_atom": -11.2}, {"order": "spins opposed in all of the Cu–Cu pairs at 2.86 Å, all at 3.04 Å, none at 5.19 Å and none at 6.06 Å", "energy_meV_per_magnetic_atom": -9.8}, {"order": "parallel spins", "energy_meV_per_magnetic_atom": 0}]}, "ground_state": {"method": "r²SCAN+U", "program": "dft", "energy_above_hull_meV_per_atom": 0}, "notes_on_the_results": {"notes": ["By their coarse meshes of k-points, the list's energies can be several meV off.", "Spins are parallel out to 2.86 Å, and opposed in all of the Cu–Cu pairs at 3.04 Å.", "This is the lowest state found from 32 collinear starts. The list's distances and energies, per Cu, are from rougher runs with fewer k-points, on the structure relaxed from parallel spins. With the full k-points, and relaxed only where that promised a gain, this state lies 12.9 meV per Cu below parallel spins. Relaxing this order promised next to no gain, so its structure is the one to which the parallel start relaxed. The list leaves out further states, from −9.6 up.", "The electrons with a U may settle in several states, and this is the lowest that a search found in this cell."]}}